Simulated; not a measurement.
{"series": "Ge adatoms on faces of Ru", "what_changes": "the face", "about": "These values are gathered from the members' own records, and the series may have further members that aren't given here. A pair of members is compared in the methods that have both. The methods disagree on it if two put it in opposite orders, each by more than any stated margin, and it's otherwise too close to tell if one is within that margin. Signs are counted likewise. A percentage is null where the mean size is within the margin. Agreement between methods doesn't show that they're right.", "quantities": [{"quantity": "barrier for hopping, in the easiest direction, in eV", "methods_and_checks": ["Plane-wave PAW in the DFT code. Sites and paths were searched on a learned potential that was corrected to each member's first method, and were converged in every semilocal one, while any hybrid's values are single points. A barrier for hopping is the highest saddle on the lowest route that was found from the adatom's lowest site to a copy of it, less that site's energy. On flat faces, mostly of metals, r²SCAN+rVV10's barriers have a median error of 26% against 87 measurements, which misses our mark of 20%."], "members": [{"member": "Ru(0001)", "r²SCAN+rVV10": 0.257, "PBEsol": 0.226, "RPBE": 0.201}, {"member": "Ru(10-10)", "note": "Its own record lists a doubt.", "PBEsol": 0.492, "r²SCAN+rVV10": 0.537, "RPBE": 0.465}], "agreement": {"margin": 0.02, "all methods": {"on_each_member's_sign": {"agree": 2, "disagree": 0}, "on_each_pair's_order": {"agree": 1, "disagree": 0}}, "PBEsol against r²SCAN+rVV10": {"on_each_member's_sign": {"agree": 2, "disagree": 0}, "on_each_pair's_order": {"agree": 1, "disagree": 0}, "mean_difference": -0.038, "mean_absolute_difference_as_percent_of_the_mean_size": 9.6, "mean_absolute_difference_in_changes_between_members_as_percent_of_their_mean_size": 5.0}, "RPBE against r²SCAN+rVV10": {"on_each_member's_sign": {"agree": 2, "disagree": 0}, "on_each_pair's_order": {"agree": 1, "disagree": 0}, "mean_difference": -0.064, "mean_absolute_difference_as_percent_of_the_mean_size": 16.1, "mean_absolute_difference_in_changes_between_members_as_percent_of_their_mean_size": 5.7}}}, {"quantity": "adsorption energy, in eV", "methods_and_checks": ["Plane-wave PAW in the DFT code. Sites and paths were searched on a learned potential that was corrected to each member's first method, and were converged in every semilocal one, while any hybrid's values are single points. An adsorption energy is from the clean slab and the free atom, and is negative where the atom binds. Against 26 measured adsorption energies of metal atoms, nearly all on metals, r²SCAN+rVV10's median error is 26% (0.53 eV; always guessing the measured median gives 15%), and it binds too strongly in 21. That misses our mark of 10%."], "members": [{"member": "Ru(0001)", "r²SCAN+rVV10": -5.231, "PBEsol": -5.327, "RPBE": -4.407}, {"member": "Ru(10-10)", "note": "Its own record lists a doubt.", "PBEsol": -5.973, "r²SCAN+rVV10": -5.829, "RPBE": -4.953}], "agreement": {"margin": 0.02, "all methods": {"on_each_member's_sign": {"agree": 2, "disagree": 0}, "on_each_pair's_order": {"agree": 1, "disagree": 0}}, "PBEsol against r²SCAN+rVV10": {"on_each_member's_sign": {"agree": 2, "disagree": 0}, "on_each_pair's_order": {"agree": 1, "disagree": 0}, "mean_difference": -0.12, "mean_absolute_difference_as_percent_of_the_mean_size": 2.2, "mean_absolute_difference_in_changes_between_members_as_percent_of_their_mean_size": 8.0}, "RPBE against r²SCAN+rVV10": {"on_each_member's_sign": {"agree": 2, "disagree": 0}, "on_each_pair's_order": {"agree": 1, "disagree": 0}, "mean_difference": 0.85, "mean_absolute_difference_as_percent_of_the_mean_size": 15.4, "mean_absolute_difference_in_changes_between_members_as_percent_of_their_mean_size": 8.7}}}]}